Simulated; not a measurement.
{"formula": "Mn2Co5SnB2", "space_group": "P4/mbm", "property": "relaxed structure and formation energy", "method": {"name": "r²SCAN", "program": "dft", "known_error": "On magnetic metals in our tests, it missed measured formation enthalpies by 0.08 eV per atom and volumes by 2% on average. Its competing phases and elements may have used any of our builds. Put on one zero, their energies agreed within 0.13 meV per atom in nine of ten, but about one magnetic run in fifty ended in another state."}, "notes": ["A learned potential took the relaxation's first steps, and DFT finished it. No distortion of lower symmetry was looked for, except any that an order of spins or orbitals brings, so the crystal may be unstable against one.", "The values with spin–orbit coupling rest on a further run, with no atom moved and the spins started along c. All the others leave it out.", "The hull is built from a list of measured and predicted phases of these elements, in the same method. Most of those were relaxed by a learned potential and then loosely by DFT, which in a few left the potential's cell as it was.", "In our tests the cohesive energies of 22 transition metals missed by 0.4 eV per atom on average, and a compound carries its elements' errors in proportion.", "The states at the Fermi level are averaged over about 0.1 eV.", "A label such as Co1 counts that element's sites, in the structure's order.", "Our list of phases has no other structure of this formula, so none was compared.", "r²SCAN puts the magnetic metals Cr, Fe and Co too low in energy beside many of their compounds, so one that has been made can seem unstable, most of all where that element is among its competing phases. In our tests, the formation energies of CoSb, Co₂P, Zr₂Co, HfCo₂, FeGe, FeSi and Cr₃Si lay about 0.1 to 0.2 eV per atom above measured ones, but those of Pt's alloys with Cr or Fe (CrPt₃, FePt, FePt₃ and Fe₃Pt) lay about as far below. r²SCAN puts grey tin, the reference for Sn, about 0.1 eV per atom too far below white tin, the metal (against the real difference in Mehl et al., arXiv:2010.07168). So a metal's formation energy can be about 0.1 eV too high for each Sn atom, as our fit to measured intermetallics also finds, with a wide scatter. That changes its energy above the hull only where elemental Sn is a competing phase.", "r²SCAN can give a metal moments that are too large, or that the real one lacks, and can choose the wrong order."], "values": {"formation_energy_eV_per_atom": -0.144, "energy_above_hull_meV_per_atom": 82, "cohesive_energy_eV_per_atom": 4.72, "band_gap_eV": 0.0, "states_at_fermi_level_per_eV_per_atom": 0.49, "unenhanced_sommerfeld_coefficient_mJ_per_K2_per_mol_of_atoms": 1.16, "density_g_per_cm3": 8.29, "volume_Å3_per_atom": 10.92, "magnetic_order": "ferromagnetic", "kind_of_order_is_decided_in_this_method": true, "net_moment_μB_per_formula_unit": 10.32, "formation_energy_with_spin_orbit_eV_per_atom": -0.144, "band_gap_with_spin_orbit_eV": 0.0, "states_at_fermi_level_with_spin_orbit_per_eV_per_atom": 0.5, "dimensions_of_bonding": 3, "is_polar": false, "nearest_neighbours_Å": {"Co–B": 2.01, "Mn–B": 2.51, "Co–Sn": 2.52}, "neighbours": {"Mn": "3 B (1 at 2.51 and 2 at 2.61 Å), 10 Co (2 at 2.60, 4 at 2.67 and 4 at 2.72 Å) and 2 Mn at 2.90 Å", "Co1": "4 B at 2.07 Å, 4 Co at 2.44 Å and 4 Mn at 2.60 Å", "Co2": "2 B at 2.01 Å (92° apart), 2 Co at 2.44 and 2.48 Å, 2 Sn at 2.52 Å and 4 Mn (2 at 2.67 and 2 at 2.72 Å)", "Sn": "8 Co at 2.52 Å and 2 Sn at 2.90 Å", "B": "6 Co (4 at 2.01 and 2 at 2.07 Å) and 3 Mn (1 at 2.51 and 2 at 2.61 Å)"}, "shortest_distances_of_other_pairs_Å": {"Mn–Sn": 3.2}, "lowest_mixture_of_other_formulas": [{"formula": "MnCoB", "space_group": "Pmma", "share_of_atoms": 0.6, "formation_energy_eV_per_atom": -0.376, "structure_is_from": "Alexandria"}, {"formula": "Co", "share_of_atoms": 0.3}, {"formula": "Sn", "share_of_atoms": 0.1}], "energy_above_that_mixture_meV_per_atom": 82}, "structure": {"cell": {"a": 8.672, "c": 2.903}, "sites": [["Mn", "4g", 0.1755, 0.6755, 0], ["Co", "2c", 0, 0.5, 0.5], ["Co", "8j", 0.0707, 0.2272, 0.5], ["Sn", "2a", 0, 0, 0], ["B", "4g", 0.3801, 0.8801, 0]], "relaxed_in": "r²SCAN", "before_relaxation": {"source": "a guess, made by putting other elements into a known structure and scaling its cell", "space_group": "P4/mbm", "cell": {"a": 8.75, "c": 2.877}, "sites": [["Mn", "4g", 0.1759, 0.6759, 0], ["Co", "2c", 0, 0.5, 0.5], ["Co", "8j", 0.0684, 0.2125, 0.5], ["Sn", "2a", 0, 0, 0], ["B", "4g", 0.3754, 0.8754, 0]]}}, "notes_on_the_results": {"notes": ["The formation energy is relative to antiferromagnetic δ-Mn (lower in r²SCAN than its usual form), ferromagnetic fcc Co (lower in r²SCAN than its usual form), grey Sn and α-rhombohedral B."]}, "run_times": {"relaxation_and_ground_state": ["The learned potential PET-OMat, first guess at the structure, which DFT may not use (20 atoms): 7 s on 4 vCPUs (AMD EPYC).", "r²SCAN single point (20 atoms, 40 k-points, spin-polarised): 37 s on 4 vCPUs (Intel Xeon).", "r²SCAN single point, 22 runs (spin-polarised): from 15 s (20 atoms, 224 k-points, light settings) to 96 s (40 atoms, 128 k-points, light settings) on 16 vCPUs (Intel Xeon), summing to 19 min.", "r²SCAN relaxation, 3 runs (spin-polarised): from 29 s (20 atoms, 162 k-points, 4 steps) to 96 s (40 atoms, 90 k-points, 9 steps) on 16 vCPUs (Intel Xeon), summing to 2.9 min.", "r²SCAN single point (20 atoms, 224 k-points, spin-polarised, light settings): 75 s on 16 vCPUs (Intel Xeon).", "r²SCAN single point with band energies (20 atoms, 384 k-points, bands at 125 k-points, spin-polarised): 48 s on 16 vCPUs (Intel Xeon).", "r²SCAN single point with density of states (20 atoms, 108 k-points, 864-point k-mesh for the density of states, spin-polarised): 34 s on 16 vCPUs (Intel Xeon).", "r²SCAN+SOC single point with density of states (20 atoms, 108 k-points, 864-point k-mesh for the density of states): 2.1 min on 16 vCPUs (Intel Xeon).", "Together these used 7.2 vCPU-hours."]}}